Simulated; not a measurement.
{"formula": "La6CoPdPt2", "space_group": "R3", "property": "relaxed structure and formation energy", "method": {"name": "r²SCAN", "program": "our DFT code", "known_error": "On alloys and other crystals with few anions or none in our tests, it missed measured formation enthalpies by 0.05 eV per atom and volumes by 1.5% on average. Its competing phases and elements may have used any of our builds. Put on one zero, their energies agreed within 0.13 meV per atom in nine of ten, but about one magnetic run in fifty ended in another state."}, "notes": ["The values with spin–orbit coupling rest on a further run, with no atom moved. All the others leave it out. In our tests on six compounds, our DFT code and VASP differed by 0.01 eV per atom on average in the coupling's effect on the formation energy.", "The hull is built from a list of measured and predicted phases of these elements, in the same method. Most of those were relaxed by a learned potential and then loosely by DFT, which in a few left the potential's cell as it was.", "In our tests the cohesive energies of 22 transition metals missed by 0.4 eV per atom on average, and a compound carries its elements' errors in proportion.", "The states at the Fermi level are averaged over about 0.1 eV.", "A label such as La1 counts that element's sites, in the structure's order.", "Our list of phases has no other structure of this formula, so none was compared.", "r²SCAN puts the magnetic metals Cr, Fe and Co too low in energy beside many of their compounds, so one that has been made can seem unstable, most of all where that element is among its competing phases. In our tests, the formation energies of CoSb, Co₂P, Zr₂Co, HfCo₂, FeGe, FeSi and Cr₃Si lay about 0.1 to 0.2 eV per atom above measured ones, but those of Pt's alloys with Cr or Fe (CrPt₃, FePt, FePt₃ and Fe₃Pt) lay about as far below."], "values": {"formation_energy_eV_per_atom": -0.628, "energy_above_hull_meV_per_atom": 108, "cohesive_energy_eV_per_atom": 5.01, "band_gap_eV": 0.0, "states_at_fermi_level_per_eV_per_atom": 0.72, "unenhanced_sommerfeld_coefficient_mJ_per_K2_per_mol_of_atoms": 1.69, "density_g_per_cm3": 7.74, "volume_Å3_per_atom": 29.81, "magnetic_order": "none", "formation_energy_with_spin_orbit_eV_per_atom": -0.614, "band_gap_with_spin_orbit_eV": 0.0, "states_at_fermi_level_with_spin_orbit_per_eV_per_atom": 0.74, "dimensions_of_bonding": 3, "is_polar": true, "nearest_neighbours_Å": {"La–Co": 2.82, "Pd–Pt": 2.89, "La–Pt": 2.93}, "neighbours": {"La1": "1 Co at 2.82 Å, 2 Pt at 2.93 and 2.99 Å, 1 Pd at 3.06 Å and 1 La at 3.89 Å", "La2": "1 Co at 2.88 Å, 2 Pt at 2.97 and 3.00 Å, 1 Pd at 3.04 Å and 3 La (2 at 3.85 and 1 at 3.89 Å)", "Co": "6 La (3 at 2.82 and 3 at 2.88 Å) and 1 Pt at 2.98 Å", "Pd": "1 Pt at 2.89 Å and 6 La (3 at 3.04 and 3 at 3.06 Å)", "Pt1": "1 Pd at 2.89 Å and 6 La (3 at 2.97 and 3 at 2.99 Å)", "Pt2": "6 La (3 at 2.93 and 3 at 3.00 Å) and 1 Co at 2.98 Å"}, "lowest_mixture_of_other_formulas": [{"formula": "La7Pt3", "space_group": "P6_3mc", "share_of_atoms": 0.667, "formation_energy_eV_per_atom": -0.844, "structure_is_from": "the Materials Project"}, {"formula": "LaPd", "space_group": "Cmcm", "share_of_atoms": 0.2, "formation_energy_eV_per_atom": -0.844, "structure_is_from": "the Materials Project"}, {"formula": "LaCo3", "space_group": "R-3m", "share_of_atoms": 0.133, "formation_energy_eV_per_atom": -0.036, "structure_is_from": "Alexandria"}], "energy_above_that_mixture_meV_per_atom": 108}, "structure": {"cell": {"a": 7.191, "c": 19.969}, "sites": [["La", "9b", 0.0017, 0.6591, 0], ["La", "9b", 0.0382, 0.3452, 0.8273], ["Co", "3a", 0, 0, 0.0694], ["Pd", "3a", 0, 0, 0.5699], ["Pt", "3a", 0, 0, 0.4252], ["Pt", "3a", 0, 0, 0.9201]], "relaxed_in": "r²SCAN", "before_relaxation": {"source": "a calculated one from the Alexandria database", "space_group": "R3", "cell": {"a": 7.211, "c": 20.036}, "sites": [["La", "9b", 0.0017, 0.6609, 0], ["La", "9b", 0.0357, 0.3449, 0.8274], ["Co", "3a", 0, 0, 0.0707], ["Pd", "3a", 0, 0, 0.5711], ["Pt", "3a", 0, 0, 0.4239], ["Pt", "3a", 0, 0, 0.9187]]}}, "notes_on_the_results": {"notes": ["DFT reaches this structure both by itself and after a learned potential has taken the relaxation's first steps. No distortion of lower symmetry was looked for, except any that an order of spins or orbitals brings, so the crystal may be unstable against one.", "The formation energy is relative to double hcp La, ferromagnetic fcc Co (lower in r²SCAN than its usual form), fcc Pd (ferromagnetic in r²SCAN, unlike the real metal; the moments lower that metal by about 10 meV per Pd atom) and fcc Pt.", "No lower state came from starting with parallel spins."]}, "run_times": {"relaxation_and_ground_state": ["The learned potential PET-OMat, first guess at the structure, which DFT may not use (10 atoms): 13 s on 4 vCPUs (AMD EPYC).", "Our DFT code, r²SCAN single point, 5 runs (10 atoms): from 18 s (5×5×5 k-mesh, light settings) to 69 s (5×5×5 k-mesh, spin-polarised, light settings) on 4 vCPUs (AMD EPYC), summing to 4.1 min.", "Our DFT code, r²SCAN single point (10 atoms, 7×7×7 k-mesh): 17 s on 16 vCPUs (AMD EPYC).", "Our DFT code, r²SCAN relaxation, 2 runs (10 atoms): 10 s (4×4×4 k-mesh, 3 steps) and 27 s (5×5×5 k-mesh, 11 steps) on 16 vCPUs (AMD EPYC).", "Our DFT code, r²SCAN single point with band energies (10 atoms, 196 k-points, bands at 145 k-points): 30 s on 16 vCPUs (AMD EPYC).", "Our DFT code, r²SCAN single point with density of states (10 atoms, 4×4×4 k-mesh, 8×8×8 k-mesh for the density of states): 16 s on 16 vCPUs (AMD EPYC).", "Our DFT code, r²SCAN+SOC single point with density of states (10 atoms, 4×4×4 k-mesh, 8×8×8 k-mesh for the density of states): 60 s on 16 vCPUs (AMD EPYC).", "Together these used 60 vCPU-minutes."]}}